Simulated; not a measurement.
{"formula": "Cu2TiSn", "space_group": "P4/mmm", "property": "electric field gradients and quadrupole couplings", "method": {"name": "r²SCAN", "program": "dft", "known_error": "In our tests on 74 crystals, none a known magnet or with a U, 83 quadrupole couplings lay typically 10% from the measured ones, but small ones can be far off, and in four salts with nearly degenerate d orbitals Fe's Mössbauer splittings were mostly 1.6 to 3 times too large."}, "notes": ["The gradients are for atoms at rest. Vzz is the tensor's principal value of largest size. A coupling is the size of eQVzz/h, for the isotope's tabulated quadrupole moment Q (Stone, IAEA, INDC(NDS)-0833, 2021).", "Spin–orbit coupling is left out, which can move the gradients at and beside Sn. In our tests it moved some heavy elements' by next to nothing, and Bi's in Bi₂Se₃ by over half.", "The gradients are those of the magnetic state, whose order, uneven filling of the orbitals or slight distortion can give a site a gradient or an asymmetry that the structure's symmetry forbids. Where it makes a site's atoms differ, the largest is given. An NQR line leaves out the hyperfine field of that order, which would split it."], "caution": "Some of these results are doubtful; see the notes after them.", "structure": {"cell": {"a": 3.959, "c": 3.923}, "sites": [["Cu", "2e", 0, 0.5, 0.5], ["Ti", "1a", 0, 0, 0], ["Sn", "1c", 0.5, 0.5, 0]], "relaxed_in": "r²SCAN", "starting_structure": "a calculated one from the Alexandria database"}, "values": {"sites": {"Cu": {"Vzz_1e21_V_per_m2": 1.62, "asymmetry": 0.6, "Vzz_axis": "at right angles to c", "isotope": "63Cu", "quadrupole_coupling_size_MHz": 8.6, "highest_NQR_line_MHz": 4.55}, "Ti": {"Vzz_1e21_V_per_m2": -1.25, "asymmetry": 0.0, "isotope": "49Ti", "quadrupole_coupling_size_MHz": 7.48, "highest_NQR_line_MHz": 1.6}, "Sn": {"Vzz_1e21_V_per_m2": 17.9, "asymmetry": 0.0}}}, "ground_state": {"method": "r²SCAN", "program": "dft", "energy_above_hull_meV_per_atom": 64, "magnetic_order": "antiferromagnetic"}, "notes_on_the_results": {"notes": ["By Löwdin's projections, Cu's d orbitals hold 9.72 electrons, and dxy + dx²−y² − (dxz + dyz)/2 − dz² is −0.02, with z along the axis of Vzz. These counts move charge from anions to cations, so they compare only between sites with like neighbours, and to about 0.03 electron. A positive imbalance makes Vzz more positive, but uneven p orbitals, which aren't counted, often outweigh it.", "At Ti and Sn, a coarser mesh of k-points may change the gradient by up to a quarter, or by 0.04 × 10²¹ V/m² where it is small.", "The remaining notes are on the crystal's structure and ground state.", "Only some starts reach its moments, and DFT often gives such a metal moments that the real one lacks, so this one's may not be real."]}, "run_times": {"this_property": ["r²SCAN single point with electric field gradients, 2 runs (8 atoms, spin-polarised): 36 s (1,536 k-points) and 57 s (15×15×15 k-mesh) on 16 vCPUs (AMD EPYC).", "r²SCAN single point (8 atoms, 12×12×12 k-mesh, spin-polarised): 39 s on 16 vCPUs (AMD EPYC).", "Together these used 35 vCPU-minutes."]}}